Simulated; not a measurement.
{"material": "LaCu₂ on InP(110)", "family": "metallic compounds on III–V and II–VI semiconductors", "design": {"semiconductor": "InP", "face": "(110)", "contact": "LaCu2"}, "name": "LaCu₂ on InP(110)", "semiconductor": "InP", "semiconductor_face": "(110)", "contact": "LaCu2", "contact_structure": "relaxed from COD 1524225", "contact_space_group": "P6/mmm", "spin": "none, so any magnetic order is left out", "terminating_element": null, "segregated_element": null, "method": "Periodic cells of alternating semiconductor and contact, each with two interfaces and its own orientation of the contact, which takes the strain. The learned potential PET-MAD chose each cell's endings and arrangement. Our DFT code then relaxed all but the semiconductor's middle in r²SCAN (PAW, 480 eV). A barrier joins r²SCAN's Fermi level to the bulk's HSE06 band edges through the electrostatic potential in that middle, with spin–orbit coupling in the valence edge. It and the interface energy are means of the cell's two interfaces. The interface energy is against the bulk semiconductor and the strained contact, whose strain energy is the learned potential's, at the chemical potentials given, which are in the middle of any range that is left free, and against the pure element for any added atoms. That with no reservoir has each cell at the potentials that favour it least, of those that the two crystals allow. A relaxation has settled once its forces are under 0.12 eV/Å and the next step promises under 0.03 eV, or once they are under 0.35 eV/Å and two steps have gained under 0.03 eV.", "check_against_measurements": {"summary": "This method failed its comparison with measurements on such contacts. Against 47 published barriers of cleanly laid contacts on III–V crystals, nearly all pure metals and two on an antimony-covered face, it was 0.30 eV off (root mean square), and 0.19 eV too low on average. The difference between two contacts on one crystal was 0.22 eV off, which is worse than the 0.17 eV of predicting none, though the difference between two semiconductors under one metal did beat that. These compounds, the ordered alloys and interface energies are unchecked. So these values are this method's, and aren't known to be a real contact's.", "properties": {}}, "notes": ["every interface is clean and at 0 K; the search lets the outer 3 to 4 Å of each crystal mix, which for a reactive metal can take up most or all of the contact, as that may be only 11 Å thick", "the search is short and can miss the lowest arrangement, and the barriers have no image lowering or band bending", "the k-mesh is shifted to leave out the zone's centre, so states at a band's very edge aren't sampled; a negative barrier means that the Fermi level lies in the band, and its size is rough", "VASP supplied the band edges' small steps from the k-mesh to the true extrema, and the spin–orbit shift"], "caution": "Some of these results are doubtful; see the notes after them.", "electron_barrier_eV": 0.21, "hole_barrier_eV": 1.12, "hse06_band_gap_eV": 1.34, "interface_energy_J_per_m2": -1.31, "interface_energy_with_no_reservoir_J_per_m2": -1.0, "values_are": "means over the cells", "cells_without_a_result": 0, "barrier_standard_error_eV": 0.15, "barrier_standard_error_is": "from these cells' scatter", "chemical_potentials_against_the_elements_eV": {"In": -0.38, "P": -0.38, "La": -0.3, "Cu": -0.15}, "cells": [{"contact_face": "(10-10)", "contact_strains_percent": [5.7, -6.5], "area_angstrom2": 98.6, "formula": "Cu36In51La25P54", "electron_barrier_eV": 0.41, "hole_barrier_eV": 0.93, "interface_energy_J_per_m2": -1.5, "rough_electron_barriers_at_the_semiconductors_upper_and_lower_faces_from_the_field_in_its_middle_eV": [0.35, 0.47], "k_mesh": [4, 2, 1], "largest_force_eV_per_angstrom": 0.119, "relaxation_settled": true, "thickest_mixed_layer_angstrom": 5.2, "contact_atoms": 61, "contact_atoms_over_3.6_angstrom_from_the_semiconductors": 13, "structure_from_the_learned_potential": {"lattice_angstrom": [[0.0, 5.904, 0.0], [-16.698, 0.0, 0.0], [8.119, 1.965, 39.683]], "species": ["Cu", "Cu", "Cu", "Cu", "Cu", "Cu", "Cu", "P", "P", "Cu", "Cu", "Cu", "Cu", "In", "In", "La", "La", "La", "Cu", "P", "In", "La", "P", "P", "In", "P", "La", "P", "La", "In", "In", "La", "In", "P", "In", "In", "P", "P", "In", "P", "P", "In", "In", "In", "P", "P", "In", "In", "In", "P", "P", "In", "In", "In", "In", "P", "P", "P", "P", "In", "In", "In", "In", "P", "P", "P", "P", "In", "In", "In", "In", "P", "P", "P", "P", "In", "In", "In", "In", "P", "P", "P", "P", "In", "In", "In", "In", "P", "P", "P", "P", "In", "In", "In", "In", "P", "P", "P", "P", "P", "In", "P", "In", "In", "P", "In", "P", "In", "In", "In", "P", "P", "In", "In", "La", "P", "La", "In", "P", "P", "La", "La", "In", "La", "P", "La", "Cu", "Cu", "Cu", "Cu", "Cu", "P", "Cu", "Cu", "P", "P", "Cu", "Cu", "Cu", "Cu", "Cu", "P", "La", "La", "La", "La", "La", "La", "Cu", "Cu", "Cu", "Cu", "Cu", "Cu", "Cu", "Cu", "Cu", "Cu", "Cu", "Cu", "La", "La", "La", "La", "La", "La"], "cartesian_positions_angstrom": [[-13.069, 2.367, -18.165], [-9.977, 5.436, -17.99], [-1.423, 2.241, -17.795], [-4.429, 5.438, -17.599], [-7.007, 2.276, -17.661], [-15.565, 5.298, -18.012], [-15.707, 1.672, -17.186], [-2.938, 0.955, -16.64], [-5.821, 3.99, -16.493], [-11.449, 1.124, -16.904], [-13.727, 0.382, -16.724], [-8.502, 3.928, -16.818], [-0.113, 3.737, -16.456], [-8.996, 1.38, -16.096], [-14.215, 3.735, -16.176], [-5.789, 1.074, -15.024], [-11.029, 4.46, -15.408], [-2.893, 3.817, -15.179], [-7.398, 4.155, -14.747], [-2.914, 0.823, -14.341], [-12.648, 1.586, -14.666], [-16.568, 0.586, -14.71], [-8.822, 5.814, -13.715], [-0.156, 3.562, -14.104], [-5.398, 3.81, -12.994], [-11.518, 3.064, -12.795], [-8.621, 2.752, -12.444], [-14.145, 0.398, -12.881], [-14.451, 3.44, -12.362], [-1.654, 2.198, -12.216], [-7.275, 5.534, -11.544], [-11.402, 6.0, -11.744], [-3.708, 0.032, -11.576], [-5.873, 1.7, -11.501], [-16.071, 0.74, -11.04], [-10.528, 2.64, -9.599], [-12.578, 4.326, -9.554], [-8.45, 4.382, -9.52], [-2.054, 3.137, -9.521], [-16.549, 4.588, -9.48], [-4.172, 4.562, -9.371], [-14.678, 2.758, -9.24], [-6.22, 3.012, -9.278], [-12.508, 5.767, -7.395], [-2.05, 1.58, -7.401], [-10.47, 1.449, -7.304], [-8.404, 5.877, -7.338], [-0.015, 0.019, -7.287], [-4.122, 0.066, -7.271], [-6.283, 1.443, -7.289], [-14.57, 1.381, -7.173], [-10.436, 2.952, -5.218], [-6.262, 2.952, -5.218], [-2.087, 2.952, -5.218], [-14.611, 2.952, -5.218], [-12.524, 4.428, -5.218], [-8.349, 4.428, -5.218], [-4.174, 4.428, -5.218], [0.0, 4.428, -5.218], [-8.349, 0.0, -3.131], [-4.174, 0.0, -3.131], [0.0, 0.0, -3.131], [-12.524, 0.0, -3.131], [-10.436, 1.476, -3.131], [-6.262, 1.476, -3.131], [-2.087, 1.476, -3.131], [-14.611, 1.476, -3.131], [-6.262, 2.952, -1.044], [-2.087, 2.952, -1.044], [-14.611, 2.952, -1.044], [-10.436, 2.952, -1.044], [-8.349, 4.428, -1.044], [-4.174, 4.428, -1.044], [0.0, 4.428, -1.044], [-12.524, 4.428, -1.044], [-4.174, 0.0, 1.044], [0.0, 0.0, 1.044], [-12.524, 0.0, 1.044], [-8.349, 0.0, 1.044], [-6.262, 1.476, 1.044], [-2.087, 1.476, 1.044], [-14.611, 1.476, 1.044], [-10.436, 1.476, 1.044], [-2.087, 2.952, 3.131], [-14.611, 2.952, 3.131], [-10.436, 2.952, 3.131], [-6.262, 2.952, 3.131], [-4.174, 4.428, 3.131], [0.0, 4.428, 3.131], [-12.524, 4.428, 3.131], [-8.349, 4.428, 3.131], [0.0, 0.0, 5.218], [-12.524, 0.0, 5.218], [-8.349, 0.0, 5.218], [-4.174, 0.0, 5.218], [-2.087, 1.476, 5.218], [-14.611, 1.476, 5.218], [-10.436, 1.476, 5.218], [-6.262, 1.476, 5.218], [-8.394, 4.185, 7.198], [-14.653, 2.973, 7.268], [-12.538, 4.45, 7.304], [-10.562, 2.861, 7.298], [-6.123, 2.942, 7.326], [-16.68, 4.49, 7.357], [-2.035, 2.936, 7.429], [-4.19, 4.637, 7.459], [-4.968, 0.865, 9.035], [-9.007, 5.339, 9.345], [-12.626, 0.099, 9.369], [-14.621, 1.625, 9.398], [-10.397, 1.512, 9.501], [-16.322, 5.568, 9.712], [-2.133, 1.166, 9.726], [-7.722, 2.378, 10.491], [-6.688, 5.414, 10.428], [-4.077, 3.988, 10.534], [-12.371, 4.116, 11.435], [-1.651, 2.883, 11.799], [-9.788, 4.24, 11.698], [-15.296, 2.74, 12.007], [-1.276, 5.781, 12.728], [-14.355, 5.686, 13.212], [-10.769, 1.356, 12.594], [-4.33, 0.066, 13.131], [-7.295, 4.823, 13.149], [-3.371, 2.079, 13.086], [-5.75, 1.98, 13.158], [-1.375, 2.926, 14.156], [-12.772, 3.79, 14.081], [-10.412, 4.426, 13.933], [-7.915, 1.73, 13.773], [-4.424, 3.995, 14.059], [-15.981, 4.146, 14.596], [-12.856, 1.554, 14.545], [-16.184, 1.718, 14.628], [-5.793, 0.192, 15.12], [-14.378, 2.792, 15.703], [-11.726, 5.715, 15.478], [-8.943, 3.058, 15.305], [-0.385, 5.88, 15.756], [-3.174, 2.89, 15.594], [-11.582, 2.948, 16.878], [-8.882, 6.009, 16.483], [-0.476, 2.954, 17.123], [-14.357, 5.873, 16.89], [-6.102, 2.964, 16.434], [-3.224, 5.845, 16.396], [-8.869, 3.016, 17.773], [-6.029, 0.089, 17.566], [-14.301, 2.96, 18.186], [-11.552, -0.002, 18.034], [-3.361, 2.884, 17.883], [-0.449, -0.033, 18.18], [-10.259, 4.339, 19.377], [-7.485, 1.498, 19.085], [-15.726, 4.44, 19.562], [-12.929, 1.438, 19.544], [-4.702, 4.483, 19.044], [-1.971, 1.465, 19.279], [-12.929, 4.441, 20.791], [-10.16, 1.389, 20.699], [-1.984, 4.448, 20.495], [-15.728, 1.491, 20.728], [-7.496, 4.531, 19.966], [-4.734, 1.421, 20.255]]}, "structure_relaxed_in_r2scan": {"lattice_angstrom": [[0.0, 5.904, 0.0], [-16.698, 0.0, 0.0], [8.139, 1.987, 39.848]], "species": ["Cu", "Cu", "Cu", "Cu", "Cu", "Cu", "Cu", "P", "P", "Cu", "Cu", "Cu", "Cu", "In", "In", "La", "La", "La", "Cu", "P", "In", "La", "P", "P", "In", "P", "La", "P", "La", "In", "In", "La", "In", "P", "In", "In", "P", "P", "In", "P", "P", "In", "In", "In", "P", "P", "In", "In", "In", "P", "P", "In", "In", "In", "In", "P", "P", "P", "P", "In", "In", "In", "In", "P", "P", "P", "P", "In", "In", "In", "In", "P", "P", "P", "P", "In", "In", "In", "In", "P", "P", "P", "P", "In", "In", "In", "In", "P", "P", "P", "P", "In", "In", "In", "In", "P", "P", "P", "P", "P", "In", "P", "In", "In", "P", "In", "P", "In", "In", "In", "P", "P", "In", "In", "La", "P", "La", "In", "P", "P", "La", "La", "In", "La", "P", "La", "Cu", "Cu", "Cu", "Cu", "Cu", "P", "Cu", "Cu", "P", "P", "Cu", "Cu", "Cu", "Cu", "Cu", "P", "La", "La", "La", "La", "La", "La", "Cu", "Cu", "Cu", "Cu", "Cu", "Cu", "Cu", "Cu", "Cu", "Cu", "Cu", "Cu", "La", "La", "La", "La", "La", "La"], "cartesian_positions_angstrom": [[-13.077, 2.31, -18.258], [-9.988, 5.431, -18.008], [-1.5, 2.224, -17.927], [-4.487, 5.406, -17.681], [-7.08, 2.276, -17.743], [-15.575, 5.311, -18.134], [-15.754, 1.602, -17.186], [-2.998, 0.914, -16.753], [-5.871, 3.96, -16.58], [-11.45, 1.135, -16.899], [-13.718, 0.339, -16.789], [-8.431, 4.015, -16.792], [-0.132, 3.72, -16.668], [-8.999, 1.427, -16.077], [-14.259, 3.686, -16.178], [-5.806, 1.029, -15.036], [-11.025, 4.455, -15.43], [-2.882, 3.762, -15.236], [-7.332, 4.116, -14.716], [-2.901, 0.817, -14.497], [-12.686, 1.592, -14.674], [-16.595, 0.607, -14.643], [-8.786, 5.803, -13.76], [-0.022, 3.59, -14.37], [-5.303, 3.747, -12.987], [-11.538, 3.123, -12.816], [-8.631, 2.733, -12.392], [-14.198, 0.409, -12.867], [-14.479, 3.461, -12.42], [-1.724, 2.015, -12.107], [-7.161, 5.485, -11.577], [-11.477, 6.036, -11.755], [-3.73, -0.009, -11.493], [-5.881, 1.72, -11.474], [-16.001, 0.815, -10.958], [-10.518, 2.618, -9.6], [-12.562, 4.332, -9.563], [-8.434, 4.397, -9.549], [-2.046, 3.161, -9.509], [-16.55, 4.632, -9.491], [-4.194, 4.53, -9.316], [-14.67, 2.815, -9.222], [-6.245, 2.997, -9.24], [-12.5, 5.766, -7.403], [-2.038, 1.588, -7.393], [-10.468, 1.448, -7.289], [-8.409, 5.868, -7.353], [0.0, 0.026, -7.284], [-4.11, 0.08, -7.26], [-6.29, 1.427, -7.266], [-14.559, 1.396, -7.173], [-10.436, 2.952, -5.218], [-6.262, 2.952, -5.218], [-2.087, 2.952, -5.218], [-14.611, 2.952, -5.218], [-12.524, 4.428, -5.218], [-8.349, 4.428, -5.218], [-4.174, 4.428, -5.218], [0.0, 4.428, -5.218], [-8.349, 0.0, -3.131], [-4.174, 0.0, -3.131], [0.0, 0.0, -3.131], [-12.524, 0.0, -3.131], [-10.436, 1.476, -3.131], [-6.262, 1.476, -3.131], [-2.087, 1.476, -3.131], [-14.611, 1.476, -3.131], [-6.262, 2.952, -1.044], [-2.087, 2.952, -1.044], [-14.611, 2.952, -1.044], [-10.436, 2.952, -1.044], [-8.349, 4.428, -1.044], [-4.174, 4.428, -1.044], [0.0, 4.428, -1.044], [-12.524, 4.428, -1.044], [-4.174, 0.0, 1.044], [0.0, 0.0, 1.044], [-12.524, 0.0, 1.044], [-8.349, 0.0, 1.044], [-6.262, 1.476, 1.044], [-2.087, 1.476, 1.044], [-14.611, 1.476, 1.044], [-10.436, 1.476, 1.044], [-2.087, 2.952, 3.131], [-14.611, 2.952, 3.131], [-10.436, 2.952, 3.131], [-6.262, 2.952, 3.131], [-4.174, 4.428, 3.131], [0.0, 4.428, 3.131], [-12.524, 4.428, 3.131], [-8.349, 4.428, 3.131], [0.0, 0.0, 5.218], [-12.524, 0.0, 5.218], [-8.349, 0.0, 5.218], [-4.174, 0.0, 5.218], [-2.087, 1.476, 5.218], [-14.611, 1.476, 5.218], [-10.436, 1.476, 5.218], [-6.262, 1.476, 5.218], [-8.397, 4.219, 7.194], [-14.623, 2.991, 7.267], [-12.516, 4.478, 7.336], [-10.556, 2.858, 7.306], [-6.156, 2.977, 7.305], [-16.687, 4.477, 7.338], [-2.027, 2.925, 7.424], [-4.188, 4.648, 7.439], [-4.992, 0.91, 8.922], [-9.005, 5.342, 9.363], [-12.601, 0.078, 9.473], [-14.617, 1.582, 9.356], [-10.366, 1.541, 9.541], [-16.367, 5.534, 9.702], [-2.181, 1.213, 9.734], [-7.686, 2.382, 10.537], [-6.664, 5.447, 10.45], [-4.002, 4.191, 10.527], [-12.291, 4.09, 11.513], [-1.642, 2.942, 11.793], [-9.701, 4.277, 11.746], [-15.301, 2.765, 11.884], [-1.143, 5.782, 12.704], [-14.368, 5.65, 13.38], [-10.677, 1.369, 12.658], [-4.268, -0.061, 13.379], [-7.168, 4.729, 13.211], [-3.492, 1.74, 12.269], [-5.706, 1.916, 13.084], [-1.612, 2.835, 14.132], [-12.72, 3.76, 14.128], [-10.382, 4.442, 13.971], [-7.801, 1.652, 13.897], [-4.049, 3.65, 13.753], [-16.122, 4.107, 14.586], [-12.863, 1.516, 14.531], [-16.269, 1.767, 14.514], [-5.911, 0.402, 15.138], [-14.435, 2.766, 15.674], [-11.76, 5.684, 15.51], [-8.918, 3.066, 15.316], [-0.3, 5.956, 15.772], [-3.261, 2.835, 15.744], [-11.601, 2.913, 16.872], [-8.902, 5.977, 16.476], [-0.516, 2.952, 17.102], [-14.375, 5.838, 16.964], [-6.087, 3.026, 16.524], [-3.197, 5.801, 16.258], [-8.865, 3.021, 17.808], [-6.027, 0.095, 17.62], [-14.336, 2.938, 18.215], [-11.6, -0.029, 18.066], [-3.322, 2.918, 18.026], [-0.499, -0.051, 18.212], [-10.304, 4.332, 19.387], [-7.483, 1.491, 19.109], [-15.745, 4.425, 19.596], [-12.944, 1.434, 19.561], [-4.71, 4.515, 19.124], [-1.944, 1.467, 19.396], [-12.973, 4.433, 20.908], [-10.196, 1.4, 20.705], [-1.979, 4.447, 20.653], [-15.741, 1.489, 20.808], [-7.532, 4.521, 20.124], [-4.71, 1.418, 20.354]]}}, {"contact_face": "(10-10)", "contact_strains_percent": [1.9, -2.9], "area_angstrom2": 98.6, "formula": "Cu36In42La25P49", "electron_barrier_eV": -0.09, "hole_barrier_eV": 1.42, "interface_energy_J_per_m2": -1.23, "rough_electron_barriers_at_the_semiconductors_upper_and_lower_faces_from_the_field_in_its_middle_eV": [0.09, -0.27], "depth_of_the_deepest_atom_whose_bonding_differs_from_the_bulks_angstrom": 4.0, "k_mesh": [4, 2, 1], "largest_force_eV_per_angstrom": 0.068, "relaxation_settled": true, "thickest_mixed_layer_angstrom": 4.8, "contact_atoms": 61, "contact_atoms_over_3.6_angstrom_from_the_semiconductors": 26, "structure_from_the_learned_potential": {"lattice_angstrom": [[8.349, 0.0, 0.0], [0.0, 11.807, 0.0], [-2.292, 1.789, 36.519]], "species": ["Cu", "Cu", "Cu", "Cu", "Cu", "Cu", "Cu", "Cu", "Cu", "Cu", "Cu", "Cu", "La", "La", "La", "La", "La", "La", "P", "P", "P", "P", "La", "P", "P", "In", "In", "P", "P", "In", "In", "P", "P", "In", "In", "P", "P", "In", "In", "In", "In", "In", "In", "P", "P", "P", "P", "In", "In", "In", "In", "P", "P", "P", "P", "In", "In", "In", "In", "P", "P", "P", "P", "In", "In", "In", "In", "P", "P", "P", "P", "In", "In", "In", "In", "P", "P", "P", "P", "In", "In", "In", "In", "P", "P", "P", "P", "P", "In", "P", "In", "In", "In", "P", "P", "In", "In", "P", "P", "In", "In", "P", "In", "La", "La", "In", "P", "La", "P", "La", "La", "La", "P", "P", "Cu", "Cu", "Cu", "Cu", "Cu", "Cu", "P", "Cu", "Cu", "Cu", "Cu", "Cu", "Cu", "P", "La", "La", "La", "La", "La", "La", "Cu", "Cu", "Cu", "Cu", "Cu", "Cu", "Cu", "Cu", "Cu", "Cu", "Cu", "Cu", "La", "La", "La", "La", "La", "La"], "cartesian_positions_angstrom": [[8.333, 3.154, -15.288], [4.191, 3.145, -15.295], [8.305, 10.825, -15.31], [4.222, 10.832, -15.297], [8.354, 7.081, -15.156], [4.187, 7.071, -15.155], [2.092, 3.209, -14.084], [2.085, 10.746, -14.116], [6.258, 3.146, -14.004], [2.096, 7.068, -13.918], [6.272, 7.061, -13.898], [6.264, 10.852, -13.865], [0.068, 1.088, -13.19], [4.096, 1.079, -13.17], [8.344, 8.968, -12.566], [4.189, 8.964, -12.565], [4.167, 4.958, -12.241], [0.008, 4.958, -12.241], [2.078, 2.674, -11.826], [6.253, 2.568, -11.74], [2.088, 7.08, -11.6], [6.262, 7.052, -11.58], [6.284, 0.177, -10.152], [0.064, 10.214, -9.626], [4.129, 10.232, -9.64], [2.101, 8.594, -9.504], [6.267, 8.596, -9.498], [4.112, 4.677, -9.318], [0.075, 4.678, -9.317], [2.092, 3.156, -9.278], [6.268, 3.461, -9.233], [6.269, 1.435, -7.469], [2.095, 1.442, -7.372], [0.067, 11.705, -7.352], [4.123, 11.702, -7.356], [6.265, 7.409, -7.284], [2.093, 7.433, -7.277], [4.169, 5.983, -7.212], [8.362, 5.986, -7.211], [2.087, 2.952, -5.218], [2.087, 8.855, -5.218], [6.262, 2.952, -5.218], [6.262, 8.855, -5.218], [0.0, 10.331, -5.218], [0.0, 4.428, -5.218], [4.174, 10.331, -5.218], [4.174, 4.428, -5.218], [4.174, 5.904, -3.131], [4.174, 0.0, -3.131], [0.0, 5.904, -3.131], [0.0, 0.0, -3.131], [2.087, 1.476, -3.131], [2.087, 7.38, -3.131], [6.262, 1.476, -3.131], [6.262, 7.38, -3.131], [6.262, 8.855, -1.044], [6.262, 2.952, -1.044], [2.087, 8.855, -1.044], [2.087, 2.952, -1.044], [4.174, 4.428, -1.044], [4.174, 10.331, -1.044], [0.0, 4.428, -1.044], [0.0, 10.331, -1.044], [0.0, 0.0, 1.044], [0.0, 5.904, 1.044], [4.174, 0.0, 1.044], [4.174, 5.904, 1.044], [6.262, 7.38, 1.044], [6.262, 1.476, 1.044], [2.087, 7.38, 1.044], [2.087, 1.476, 1.044], [2.087, 2.952, 3.131], [2.087, 8.855, 3.131], [6.262, 2.952, 3.131], [6.262, 8.855, 3.131], [0.0, 10.331, 3.131], [0.0, 4.428, 3.131], [4.174, 10.331, 3.131], [4.174, 4.428, 3.131], [4.174, 5.904, 5.218], [4.174, 0.0, 5.218], [0.0, 5.904, 5.218], [0.0, 0.0, 5.218], [2.087, 1.476, 5.218], [2.087, 7.38, 5.218], [6.262, 1.476, 5.218], [6.262, 7.38, 5.218], [-0.012, 10.236, 7.243], [2.01, 2.961, 7.288], [4.237, 10.371, 7.252], [6.208, 2.92, 7.283], [6.23, 8.774, 7.383], [2.183, 8.917, 7.234], [8.301, 4.528, 7.48], [4.168, 4.482, 7.463], [5.061, 6.599, 8.977], [0.449, 6.425, 9.567], [1.931, 1.424, 9.394], [6.094, 1.355, 9.392], [-0.089, 11.464, 9.446], [4.043, 11.346, 9.592], [2.7, 7.61, 9.363], [6.593, 8.801, 10.719], [3.961, 3.396, 10.411], [8.07, 3.311, 10.307], [1.245, 9.078, 11.033], [5.918, 5.417, 11.201], [6.109, 11.949, 12.204], [1.785, 4.95, 11.635], [2.019, 0.185, 12.162], [8.056, 6.584, 12.872], [3.832, 7.226, 12.354], [4.025, 10.396, 13.68], [6.956, 2.813, 13.355], [4.615, 2.398, 13.304], [5.548, 4.711, 13.424], [0.788, 3.378, 13.11], [1.852, 9.145, 13.61], [2.949, 4.292, 13.504], [6.079, 9.052, 13.529], [-0.128, 10.831, 13.899], [4.13, 12.376, 14.901], [8.358, 1.308, 14.64], [8.151, 8.792, 14.992], [3.955, 8.681, 15.131], [7.907, 4.499, 14.95], [2.441, 1.981, 14.1], [4.068, 5.312, 15.098], [5.85, 2.864, 16.168], [1.894, 3.085, 16.476], [6.146, 6.9, 16.358], [1.813, 6.886, 16.294], [6.158, 10.714, 16.196], [1.898, 10.858, 16.174], [3.976, 0.888, 17.411], [8.135, 1.052, 17.322], [3.98, 5.031, 17.481], [8.078, 4.858, 17.397], [3.98, 8.739, 17.554], [8.185, 8.872, 17.52], [6.077, 0.917, 18.72], [1.872, 0.945, 18.74], [6.039, 4.938, 18.769], [1.853, 5.035, 18.763], [6.077, 8.836, 18.845], [1.901, 8.803, 18.84], [8.111, 2.969, 19.85], [3.971, 2.957, 19.893], [8.147, 6.911, 20.138], [3.975, 6.891, 20.172], [8.161, 10.748, 20.001], [3.976, 10.747, 20.041]]}, "structure_relaxed_in_r2scan": {"lattice_angstrom": [[8.349, 0.0, 0.0], [0.0, 11.807, 0.0], [-2.29, 1.742, 36.605]], "species": ["Cu", "Cu", "Cu", "Cu", "Cu", "Cu", "Cu", "Cu", "Cu", "Cu", "Cu", "Cu", "La", "La", "La", "La", "La", "La", "P", "P", "P", "P", "La", "P", "P", "In", "In", "P", "P", "In", "In", "P", "P", "In", "In", "P", "P", "In", "In", "In", "In", "In", "In", "P", "P", "P", "P", "In", "In", "In", "In", "P", "P", "P", "P", "In", "In", "In", "In", "P", "P", "P", "P", "In", "In", "In", "In", "P", "P", "P", "P", "In", "In", "In", "In", "P", "P", "P", "P", "In", "In", "In", "In", "P", "P", "P", "P", "P", "In", "P", "In", "In", "In", "P", "P", "In", "In", "P", "P", "In", "In", "P", "In", "La", "La", "In", "P", "La", "P", "La", "La", "La", "P", "P", "Cu", "Cu", "Cu", "Cu", "Cu", "Cu", "P", "Cu", "Cu", "Cu", "Cu", "Cu", "Cu", "P", "La", "La", "La", "La", "La", "La", "Cu", "Cu", "Cu", "Cu", "Cu", "Cu", "Cu", "Cu", "Cu", "Cu", "Cu", "Cu", "La", "La", "La", "La", "La", "La"], "cartesian_positions_angstrom": [[8.336, 3.171, -15.33], [4.18, 3.209, -15.324], [8.304, 10.846, -15.362], [4.227, 10.826, -15.351], [8.352, 7.097, -15.182], [4.18, 7.098, -15.189], [2.08, 3.239, -14.098], [2.091, 10.722, -14.145], [6.263, 3.166, -14.035], [2.094, 7.066, -13.934], [6.265, 7.051, -13.913], [6.266, 10.823, -13.899], [0.061, 1.051, -13.154], [4.13, 1.064, -13.2], [8.342, 8.983, -12.568], [4.19, 8.993, -12.553], [4.169, 4.978, -12.261], [0.014, 4.978, -12.248], [2.099, 2.677, -11.854], [6.268, 2.633, -11.762], [2.09, 7.1, -11.623], [6.266, 7.077, -11.591], [6.243, 0.212, -10.183], [0.029, 10.243, -9.612], [4.143, 10.225, -9.595], [2.084, 8.602, -9.52], [6.266, 8.583, -9.484], [4.1, 4.673, -9.316], [0.083, 4.67, -9.311], [2.093, 3.124, -9.319], [6.266, 3.463, -9.244], [6.261, 1.429, -7.447], [2.086, 1.44, -7.36], [0.056, 11.699, -7.37], [4.114, 11.698, -7.366], [6.264, 7.393, -7.258], [2.087, 7.434, -7.271], [4.157, 5.978, -7.225], [8.369, 5.977, -7.223], [2.087, 2.952, -5.218], [2.087, 8.855, -5.218], [6.262, 2.952, -5.218], [6.262, 8.855, -5.218], [0.0, 10.331, -5.218], [0.0, 4.428, -5.218], [4.174, 10.331, -5.218], [4.174, 4.428, -5.218], [4.174, 5.904, -3.131], [4.174, 0.0, -3.131], [0.0, 5.904, -3.131], [0.0, 0.0, -3.131], [2.087, 1.476, -3.131], [2.087, 7.38, -3.131], [6.262, 1.476, -3.131], [6.262, 7.38, -3.131], [6.262, 8.855, -1.044], [6.262, 2.952, -1.044], [2.087, 8.855, -1.044], [2.087, 2.952, -1.044], [4.174, 4.428, -1.044], [4.174, 10.331, -1.044], [0.0, 4.428, -1.044], [0.0, 10.331, -1.044], [0.0, 0.0, 1.044], [0.0, 5.904, 1.044], [4.174, 0.0, 1.044], [4.174, 5.904, 1.044], [6.262, 7.38, 1.044], [6.262, 1.476, 1.044], [2.087, 7.38, 1.044], [2.087, 1.476, 1.044], [2.087, 2.952, 3.131], [2.087, 8.855, 3.131], [6.262, 2.952, 3.131], [6.262, 8.855, 3.131], [0.0, 10.331, 3.131], [0.0, 4.428, 3.131], [4.174, 10.331, 3.131], [4.174, 4.428, 3.131], [4.174, 5.904, 5.218], [4.174, 0.0, 5.218], [0.0, 5.904, 5.218], [0.0, 0.0, 5.218], [2.087, 1.476, 5.218], [2.087, 7.38, 5.218], [6.262, 1.476, 5.218], [6.262, 7.38, 5.218], [0.002, 10.244, 7.241], [2.006, 2.968, 7.299], [4.255, 10.358, 7.24], [6.219, 2.932, 7.274], [6.259, 8.75, 7.424], [2.195, 8.917, 7.252], [8.298, 4.526, 7.447], [4.173, 4.479, 7.43], [5.056, 6.569, 8.922], [0.432, 6.448, 9.554], [1.9, 1.494, 9.42], [6.087, 1.409, 9.375], [-0.113, 11.48, 9.467], [4.04, 11.342, 9.586], [2.711, 7.59, 9.364], [6.608, 8.867, 10.722], [3.961, 3.392, 10.452], [8.03, 3.365, 10.336], [1.285, 9.109, 11.033], [5.9, 5.475, 11.19], [6.105, 11.922, 12.144], [1.786, 4.934, 11.68], [2.039, 0.179, 12.139], [8.052, 6.627, 12.872], [3.836, 7.231, 12.402], [4.024, 10.415, 13.638], [6.942, 2.787, 13.295], [4.628, 2.386, 13.282], [5.578, 4.708, 13.471], [0.754, 3.461, 13.189], [1.856, 9.184, 13.626], [2.993, 4.286, 13.512], [6.091, 9.1, 13.578], [-0.139, 10.85, 13.903], [4.098, 12.369, 14.907], [8.342, 1.349, 14.618], [8.176, 8.818, 15.011], [3.963, 8.74, 15.145], [7.859, 4.553, 14.991], [2.428, 1.985, 14.069], [4.057, 5.342, 15.113], [5.815, 2.864, 16.145], [1.893, 3.088, 16.444], [6.138, 6.937, 16.326], [1.814, 6.912, 16.284], [6.17, 10.739, 16.204], [1.89, 10.874, 16.181], [3.983, 0.883, 17.421], [8.125, 1.116, 17.348], [3.984, 5.021, 17.492], [8.062, 4.847, 17.44], [3.973, 8.781, 17.562], [8.179, 8.88, 17.518], [6.075, 0.929, 18.731], [1.869, 0.958, 18.757], [6.027, 4.916, 18.802], [1.854, 5.026, 18.804], [6.077, 8.836, 18.885], [1.891, 8.803, 18.885], [8.112, 2.985, 19.911], [3.964, 2.975, 19.928], [8.133, 6.904, 20.184], [3.98, 6.893, 20.213], [8.161, 10.735, 20.028], [3.983, 10.743, 20.055]]}}, {"contact_face": "(10-11)", "contact_strains_percent": [5.7, 1.0], "area_angstrom2": 98.6, "formula": "Cu39In47La25P52", "electron_barrier_eV": 0.31, "hole_barrier_eV": 1.02, "interface_energy_J_per_m2": -1.2, "k_mesh": [4, 2, 1], "largest_force_eV_per_angstrom": 0.086, "relaxation_settled": true, "thickest_mixed_layer_angstrom": 5.4, "contact_atoms": 64, "contact_atoms_over_3.6_angstrom_from_the_semiconductors": 23, "structure_from_the_learned_potential": {"lattice_angstrom": [[0.0, 5.904, 0.0], [-16.698, 0.0, 0.0], [-6.882, 0.906, 39.228]], "species": ["Cu", "Cu", "Cu", "Cu", "La", "La", "La", "La", "Cu", "Cu", "Cu", "Cu", "P", "P", "P", "In", "P", "In", "Cu", "Cu", "La", "Cu", "La", "La", "La", "In", "P", "P", "In", "In", "P", "In", "P", "P", "In", "P", "P", "P", "In", "In", "In", "In", "In", "In", "In", "P", "P", "P", "P", "In", "In", "In", "In", "P", "P", "P", "P", "In", "In", "In", "In", "P", "P", "P", "P", "In", "In", "In", "In", "P", "P", "P", "P", "In", "In", "In", "In", "P", "P", "P", "P", "In", "In", "In", "In", "P", "P", "P", "P", "In", "In", "P", "P", "P", "In", "P", "In", "P", "In", "P", "In", "In", "In", "P", "P", "Cu", "P", "In", "P", "In", "In", "La", "In", "In", "La", "Cu", "P", "Cu", "Cu", "La", "La", "P", "La", "La", "P", "P", "Cu", "P", "La", "Cu", "P", "Cu", "La", "La", "Cu", "Cu", "Cu", "Cu", "Cu", "Cu", "Cu", "Cu", "Cu", "La", "La", "La", "La", "Cu", "Cu", "Cu", "Cu", "Cu", "Cu", "Cu", "Cu", "La", "La", "La", "La", "Cu", "Cu", "Cu", "Cu"], "cartesian_positions_angstrom": [[-15.489, 2.964, -15.424], [-2.89, 1.656, -15.308], [-7.107, 0.175, -14.948], [-11.41, 4.766, -14.63], [-1.707, 4.501, -14.951], [-10.28, 1.883, -14.795], [-14.337, 0.142, -14.847], [-6.174, 3.071, -14.469], [-4.678, 0.376, -14.245], [-0.71, 1.609, -14.168], [-9.026, 4.698, -13.747], [-13.242, 3.122, -14.055], [-8.168, 0.925, -13.072], [-4.021, 4.517, -13.038], [-16.545, 5.717, -12.979], [-15.736, 3.169, -12.808], [-12.475, 1.228, -12.789], [-3.184, 2.15, -12.656], [-8.773, 2.866, -12.029], [-11.146, 3.299, -12.476], [-10.339, 5.866, -11.248], [-13.398, 3.037, -11.526], [-6.156, 5.756, -11.346], [-2.042, 5.554, -11.116], [-14.548, 0.042, -10.903], [-6.249, 2.793, -9.676], [-12.43, 4.405, -9.559], [-8.213, 4.642, -9.487], [-10.172, 2.894, -9.632], [-2.253, 2.757, -9.51], [-4.211, 4.516, -9.378], [-14.718, 2.952, -9.319], [-0.046, 4.485, -9.308], [-6.269, 1.554, -7.355], [-12.444, 5.851, -7.355], [-14.59, 1.393, -7.318], [-10.404, 1.511, -7.41], [-2.142, 1.462, -7.306], [-8.304, 5.93, -7.281], [-4.252, 5.901, -7.268], [-0.066, 5.922, -7.241], [-10.436, 2.952, -5.218], [-6.262, 2.952, -5.218], [-2.087, 2.952, -5.218], [-14.611, 2.952, -5.218], [-12.524, 4.428, -5.218], [-8.349, 4.428, -5.218], [-4.174, 4.428, -5.218], [0.0, 4.428, -5.218], [-8.349, 0.0, -3.131], [-4.174, 0.0, -3.131], [0.0, 0.0, -3.131], [-12.524, 0.0, -3.131], [-10.436, 1.476, -3.131], [-6.262, 1.476, -3.131], [-2.087, 1.476, -3.131], [-14.611, 1.476, -3.131], [-6.262, 2.952, -1.044], [-2.087, 2.952, -1.044], [-14.611, 2.952, -1.044], [-10.436, 2.952, -1.044], [-8.349, 4.428, -1.044], [-4.174, 4.428, -1.044], [0.0, 4.428, -1.044], [-12.524, 4.428, -1.044], [-4.174, 0.0, 1.044], [0.0, 0.0, 1.044], [-12.524, 0.0, 1.044], [-8.349, 0.0, 1.044], [-6.262, 1.476, 1.044], [-2.087, 1.476, 1.044], [-14.611, 1.476, 1.044], [-10.436, 1.476, 1.044], [-2.087, 2.952, 3.131], [-14.611, 2.952, 3.131], [-10.436, 2.952, 3.131], [-6.262, 2.952, 3.131], [-4.174, 4.428, 3.131], [0.0, 4.428, 3.131], [-12.524, 4.428, 3.131], [-8.349, 4.428, 3.131], [0.0, 0.0, 5.218], [-12.524, 0.0, 5.218], [-8.349, 0.0, 5.218], [-4.174, 0.0, 5.218], [-2.087, 1.476, 5.218], [-14.611, 1.476, 5.218], [-10.436, 1.476, 5.218], [-6.262, 1.476, 5.218], [-6.278, 3.025, 7.257], [-14.659, 2.989, 7.248], [-0.049, 4.406, 7.254], [-12.496, 4.35, 7.274], [-4.155, 4.462, 7.35], [-2.106, 2.912, 7.331], [-8.392, 4.452, 7.355], [-10.403, 2.882, 7.353], [-14.73, 1.384, 9.186], [-12.602, 5.945, 9.216], [-6.296, 1.53, 9.288], [-0.11, 5.706, 9.421], [-4.207, 0.044, 9.448], [-8.253, 5.812, 9.514], [-10.456, 1.427, 9.531], [-1.945, 1.707, 9.61], [-0.94, 3.222, 11.328], [-12.933, 4.96, 11.541], [-14.866, 2.227, 11.554], [-7.888, 4.429, 11.795], [-11.331, 2.911, 11.572], [-6.105, 2.414, 11.72], [-2.148, 0.275, 12.028], [-5.326, 5.337, 12.134], [-15.667, 5.025, 12.239], [-10.05, 0.295, 12.669], [-13.074, 0.9, 12.904], [-2.202, 3.314, 13.262], [-3.836, 4.71, 14.158], [-9.461, 3.36, 13.528], [-12.834, 3.653, 14.274], [0.162, 1.938, 14.354], [-7.821, 1.755, 14.369], [-4.502, 1.85, 14.674], [-7.231, 4.728, 15.002], [-15.646, 4.898, 14.938], [-11.936, 0.703, 14.879], [-10.429, 4.912, 15.645], [-4.591, 4.54, 16.316], [-1.549, 4.567, 16.444], [-15.024, 3.347, 16.547], [-2.048, 1.541, 16.409], [-7.048, 1.47, 16.605], [-9.904, 2.067, 16.539], [-13.903, 0.426, 16.987], [-12.676, 3.363, 17.338], [-0.012, 1.807, 17.432], [-4.079, 0.635, 17.253], [-5.294, 2.796, 17.596], [-8.691, 5.338, 17.464], [-16.1, 0.181, 19.172], [-11.879, 1.628, 18.982], [-3.594, 4.442, 18.731], [-7.654, 3.079, 18.538], [-2.322, 1.53, 19.426], [-14.856, 3.123, 19.52], [-6.317, -0.035, 19.094], [-10.762, 4.506, 19.336], [-1.19, 4.441, 19.679], [-13.678, 6.024, 19.965], [-5.306, 3.015, 19.946], [-9.354, 1.343, 19.428], [-0.416, 2.777, 21.456], [-12.985, 4.331, 21.669], [-4.57, 1.278, 21.475], [-8.724, 5.633, 21.247], [-3.322, 4.252, 21.902], [-15.962, 5.744, 22.147], [-7.656, 2.634, 21.712], [-11.765, 1.316, 21.959], [-2.148, 1.158, 22.442], [-14.712, 2.676, 22.439], [-6.322, 5.492, 22.072], [-10.582, 4.205, 22.282]]}, "structure_relaxed_in_r2scan": {"lattice_angstrom": [[0.0, 5.904, 0.0], [-16.698, 0.0, 0.0], [-6.854, 1.092, 39.387]], "species": ["Cu", "Cu", "Cu", "Cu", "La", "La", "La", "La", "Cu", "Cu", "Cu", "Cu", "P", "P", "P", "In", "P", "In", "Cu", "Cu", "La", "Cu", "La", "La", "La", "In", "P", "P", "In", "In", "P", "In", "P", "P", "In", "P", "P", "P", "In", "In", "In", "In", "In", "In", "In", "P", "P", "P", "P", "In", "In", "In", "In", "P", "P", "P", "P", "In", "In", "In", "In", "P", "P", "P", "P", "In", "In", "In", "In", "P", "P", "P", "P", "In", "In", "In", "In", "P", "P", "P", "P", "In", "In", "In", "In", "P", "P", "P", "P", "In", "In", "P", "P", "P", "In", "P", "In", "P", "In", "P", "In", "In", "In", "P", "P", "Cu", "P", "In", "P", "In", "In", "La", "In", "In", "La", "Cu", "P", "Cu", "Cu", "La", "La", "P", "La", "La", "P", "P", "Cu", "P", "La", "Cu", "P", "Cu", "La", "La", "Cu", "Cu", "Cu", "Cu", "Cu", "Cu", "Cu", "Cu", "Cu", "La", "La", "La", "La", "Cu", "Cu", "Cu", "Cu", "Cu", "Cu", "Cu", "Cu", "La", "La", "La", "La", "Cu", "Cu", "Cu", "Cu"], "cartesian_positions_angstrom": [[-15.473, 2.902, -15.471], [-2.883, 1.581, -15.402], [-7.169, 0.146, -14.953], [-11.365, 4.6, -14.817], [-1.661, 4.492, -15.002], [-10.259, 1.738, -14.847], [-14.221, 0.042, -14.81], [-6.263, 3.055, -14.408], [-4.724, 0.375, -14.272], [-0.697, 1.629, -14.21], [-9.085, 4.58, -13.795], [-13.24, 3.074, -14.114], [-8.215, 0.818, -13.056], [-3.992, 4.509, -13.127], [-16.524, 5.722, -13.057], [-15.74, 3.17, -12.852], [-12.48, 1.303, -12.755], [-3.258, 2.093, -12.765], [-8.824, 2.768, -11.998], [-11.126, 3.31, -12.593], [-10.382, 5.853, -11.224], [-13.403, 3.065, -11.54], [-6.13, 5.766, -11.314], [-2.045, 5.545, -11.142], [-14.579, 0.074, -10.896], [-6.292, 2.799, -9.659], [-12.428, 4.449, -9.559], [-8.221, 4.663, -9.481], [-10.177, 2.883, -9.602], [-2.177, 2.687, -9.545], [-4.182, 4.478, -9.418], [-14.655, 2.97, -9.29], [-0.03, 4.479, -9.339], [-6.25, 1.554, -7.344], [-12.449, 5.881, -7.346], [-14.602, 1.41, -7.295], [-10.401, 1.525, -7.373], [-2.142, 1.477, -7.281], [-8.294, 5.944, -7.284], [-4.23, 5.882, -7.304], [-0.078, 5.916, -7.263], [-10.436, 2.952, -5.218], [-6.262, 2.952, -5.218], [-2.087, 2.952, -5.218], [-14.611, 2.952, -5.218], [-12.524, 4.428, -5.218], [-8.349, 4.428, -5.218], [-4.174, 4.428, -5.218], [0.0, 4.428, -5.218], [-8.349, 0.0, -3.131], [-4.174, 0.0, -3.131], [0.0, 0.0, -3.131], [-12.524, 0.0, -3.131], [-10.436, 1.476, -3.131], [-6.262, 1.476, -3.131], [-2.087, 1.476, -3.131], [-14.611, 1.476, -3.131], [-6.262, 2.952, -1.044], [-2.087, 2.952, -1.044], [-14.611, 2.952, -1.044], [-10.436, 2.952, -1.044], [-8.349, 4.428, -1.044], [-4.174, 4.428, -1.044], [0.0, 4.428, -1.044], [-12.524, 4.428, -1.044], [-4.174, 0.0, 1.044], [0.0, 0.0, 1.044], [-12.524, 0.0, 1.044], [-8.349, 0.0, 1.044], [-6.262, 1.476, 1.044], [-2.087, 1.476, 1.044], [-14.611, 1.476, 1.044], [-10.436, 1.476, 1.044], [-2.087, 2.952, 3.131], [-14.611, 2.952, 3.131], [-10.436, 2.952, 3.131], [-6.262, 2.952, 3.131], [-4.174, 4.428, 3.131], [0.0, 4.428, 3.131], [-12.524, 4.428, 3.131], [-8.349, 4.428, 3.131], [0.0, 0.0, 5.218], [-12.524, 0.0, 5.218], [-8.349, 0.0, 5.218], [-4.174, 0.0, 5.218], [-2.087, 1.476, 5.218], [-14.611, 1.476, 5.218], [-10.436, 1.476, 5.218], [-6.262, 1.476, 5.218], [-6.293, 3.0, 7.291], [-14.701, 2.939, 7.308], [-0.057, 4.426, 7.247], [-12.555, 4.353, 7.282], [-4.184, 4.465, 7.326], [-2.121, 2.945, 7.29], [-8.413, 4.424, 7.321], [-10.451, 2.893, 7.352], [-14.853, 1.386, 9.309], [-12.69, 5.965, 9.233], [-6.342, 1.502, 9.336], [-0.282, 5.619, 9.481], [-4.222, 0.042, 9.419], [-8.306, 5.813, 9.45], [-10.507, 1.432, 9.5], [-2.05, 1.765, 9.541], [-1.428, 3.492, 11.03], [-12.904, 4.915, 11.56], [-14.542, 2.463, 11.595], [-7.88, 4.448, 11.721], [-11.216, 2.946, 11.54], [-6.232, 2.321, 11.817], [-2.213, 0.437, 12.029], [-5.252, 5.155, 12.079], [-15.848, 5.001, 12.405], [-9.997, 0.269, 12.674], [-13.046, 0.822, 12.951], [-2.075, 3.403, 13.25], [-3.77, 4.728, 14.173], [-9.434, 3.321, 13.543], [-12.738, 3.629, 14.308], [0.251, 1.91, 14.435], [-7.674, 1.695, 14.266], [-4.413, 1.86, 14.646], [-7.173, 4.668, 14.917], [-15.538, 4.847, 15.138], [-11.83, 0.703, 14.883], [-10.38, 4.87, 15.632], [-4.606, 4.569, 16.317], [-1.573, 4.545, 16.398], [-14.932, 3.266, 16.662], [-1.936, 1.519, 16.407], [-6.893, 1.401, 16.53], [-9.76, 2.017, 16.507], [-13.702, 0.37, 17.059], [-12.57, 3.272, 17.41], [0.054, 1.746, 17.506], [-4.038, 0.644, 17.258], [-5.222, 2.794, 17.575], [-8.608, 5.214, 17.405], [-16.053, 0.176, 19.272], [-11.788, 1.638, 19.094], [-3.58, 4.474, 18.741], [-7.569, 3.02, 18.511], [-2.323, 1.549, 19.428], [-14.854, 3.129, 19.583], [-6.269, 0.003, 19.115], [-10.666, 4.526, 19.358], [-1.185, 4.455, 19.71], [-13.614, 6.03, 20.029], [-5.227, 2.971, 19.927], [-9.323, 1.426, 19.499], [-0.422, 2.825, 21.508], [-12.93, 4.35, 21.728], [-4.546, 1.342, 21.595], [-8.722, 5.758, 21.325], [-3.314, 4.294, 21.918], [-15.926, 5.816, 22.236], [-7.636, 2.744, 21.706], [-11.842, 1.388, 22.112], [-2.125, 1.212, 22.493], [-14.705, 2.782, 22.557], [-6.299, 5.589, 22.166], [-10.519, 4.266, 22.311]]}}], "notes_on_the_results": {"notes": ["in cells 2 and 3 the two interfaces together are rich in the semiconductor's anions, as the search could choose among a face's endings and add atoms; a real contact with fewer to draw on could have another barrier", "at electron barriers under 0.09 eV the Fermi level is inside r²SCAN's own conduction band, whose electrons may hold the barrier up", "in all of its cells the two crystals have mixed, so the interface isn't abrupt: the barrier there is that of the mixed layer found, and not of the contact's own crystal and face, and the interface energy includes the heat of that reaction, as far as this thin cell and short search let it go", "the search could add or remove atoms at the chemical potentials given, as if from a reservoir, and the interface energy includes what that gained; had the two crystals been their only source, with pure elements left over, the same cells would give −1.00 J/m², or less if those elements reacted in turn"]}, "run_times": ["structure search with the learned potential PET-MAD, 3 runs (152 to 166 atoms): 534 to 1,351 s each on 16 vCPUs (AMD EPYC, Intel Xeon).", "r²SCAN relaxation in our DFT code, 3 runs (152 to 166 atoms): 229 to 474 s each on 16 vCPUs (AMD EPYC).", "r²SCAN single point in our DFT code (166 atoms): 1,280 s on 16 vCPUs (AMD EPYC).", "r²SCAN single point in our DFT code, 2 runs (152 to 163 atoms): 174 to 261 s each on 16 vCPUs (AMD EPYC, Intel Xeon)."]}